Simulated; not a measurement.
{"formula": "C17H12O4", "space_group": "P-1", "property": "Bader charges", "method": {"name": "r²SCAN+rVV10, with Bader's analysis of the density", "program": "our DFT code", "known_error": "In our tests on over 100 crystals, our DFT code's and VASP's mean charges of an element differed by 0.01 e in the median, and by about 0.3 e at most, in perchlorates, where our DFT code's match a calculation with all the electrons."}, "notes": ["Sites are numbered by element in the order of the structure's list, and are given only where an element's atoms differ by 0.05 e or more.", "A Bader charge is not an oxidation state: in a salt it's usually smaller, and in an alloy it also counts how the atoms share the space.", "Our own script averages the atoms' charges, and gives any maximum of the density on a bond between two like atoms of a non-metal or metalloid to those atoms.", "The remaining notes are on the crystal's structure and ground state.", "In a crystal of molecules, the gap in r²SCAN+rVV10 was typically 35 to 45% narrower than by G₀W₀ in our tests."], "values": {"mean_charges_e": {"C": 0.2, "H": 0.12, "O": -1.22}, "charges_of_unlike_sites_e": {"C1": -0.04, "C2": -0.03, "C3": -0.05, "C4": 0.0, "C5": 0.47, "C6": 0.52, "C7": 0.95, "C8": 0.03, "C9": 0.0, "C10": 0.02, "C11": -0.02, "C12": -0.02, "C13": -0.02, "C14": 1.71, "C15": -0.01, "C16": -0.03, "C17": -0.04, "H1": 0.04, "H2": 0.1, "H3": 0.03, "H4": 0.09, "H5": 0.66, "H6": 0.11, "H7": 0.1, "H8": 0.05, "H9": 0.03, "H10": 0.07, "H11": 0.08, "H12": 0.05, "O1": -1.23, "O2": -1.17, "O3": -1.23, "O4": -1.23}, "mean_basin_volumes_Å3": {"C": 9.7, "H": 6.1, "O": 16.2}}, "structure": {"cell": {"a": 7.283, "b": 9.642, "c": 11.284, "alpha": 63.88, "beta": 77.18, "gamma": 63.06}, "sites": [["C", "2i", 0.1018, 0.3777, 0.3737], ["C", "2i", 0.106, 0.272, 0.5063], ["C", "2i", 0.2377, 0.4569, 0.323], ["C", "2i", 0.2404, 0.2504, 0.5902], ["C", "2i", 0.2415, 0.1452, 0.7316], ["C", "2i", 0.2442, 0.1542, 0.9365], ["C", "2i", 0.2506, 0.9, 0.9288], ["C", "2i", 0.253, 0.984, 0.7869], ["C", "2i", 0.247, 0.9921, 1.0034], ["C", "2i", 0.2468, 0.2447, 0.0053], ["C", "2i", 0.2518, 0.9183, 0.1416], ["C", "2i", 0.2493, 0.1676, 0.1423], ["C", "2i", 0.2518, 0.0061, 0.2104], ["C", "2i", 0.2565, 0.4133, 0.9378], ["C", "2i", 0.2822, 0.8842, 0.7086], ["C", "2i", 0.3738, 0.434, 0.4059], ["C", "2i", 0.3719, 0.3345, 0.5395], ["H", "2i", 0.0002, 0.7894, 0.4537], ["H", "2i", 0.0101, 0.5991, 0.6897], ["H", "2i", 0.14, 0.8745, 0.7046], ["H", "2i", 0.2381, 0.5361, 0.2188], ["H", "2i", 0.2389, 0.5931, 0.9798], ["H", "2i", 0.2528, 0.2354, 0.1963], ["H", "2i", 0.2574, 0.7913, 0.1908], ["H", "2i", 0.2562, 0.9503, 0.3173], ["H", "2i", 0.3377, 0.9378, 0.6081], ["H", "2i", 0.3927, 0.7547, 0.7572], ["H", "2i", 0.4835, 0.4915, 0.3649], ["H", "2i", 0.4724, 0.32, 0.6057], ["O", "2i", 0.2205, 0.4851, 0.0224], ["O", "2i", 0.2368, 0.2285, 0.8035], ["O", "2i", 0.2564, 0.7544, 0.9872], ["O", "2i", 0.2953, 0.4774, 0.8209]], "relaxed_in": "r²SCAN+rVV10", "starting_structure": "a measured one from the Crystallography Open Database"}, "ground_state": {"method": "r²SCAN+rVV10", "program": "our DFT code", "energy_above_hull_meV_per_atom": 208, "magnetic_order": "none"}, "notes_on_the_results": {"notes": ["The basins leave out 4% of the cell, where the density is under 0.001 electrons per bohr³.", "The remaining notes are on the crystal's structure and ground state.", "Its volume ends 6% smaller than in the measured structure from which it began. The calculation leaves out thermal and zero-point expansion."]}, "run_times": {"this_property": ["Our DFT code, r²SCAN+rVV10 single point with Bader charges (66 atoms, 60 k-points): 32 s on 16 vCPUs (AMD EPYC)."]}}